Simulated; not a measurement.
{"formula": "C16H14O4", "space_group": "P-1", "property": "band gap", "method": {"name": "HSE06, without phonons or spin–orbit coupling, but for the values that name the coupling", "program": "dft", "known_error": ""}, "notes": ["Coordinates of k are in the reciprocal axes of the conventional cell."], "values": {"band_gap_eV": 2.78, "gap_type": "direct", "valence_top_at": "Γ", "conduction_bottom_at": "Γ", "least_direct_gap_eV": 2.78, "band_gap_with_spin_orbit_eV": 2.78}, "structure": {"cell": {"a": 6.287, "b": 9.812, "c": 10.338, "alpha": 113.92, "beta": 90.39, "gamma": 97.87}, "sites": [["C", "2i", 0.0106, 0.3693, 0.1088], ["C", "2i", 0.0201, 0.5314, 0.1792], ["C", "2i", 0.0212, 0.7543, 0.6669], ["C", "2i", 0.0548, 0.8469, 0.3206], ["C", "2i", 0.0947, 0.8453, 0.8204], ["C", "2i", 0.1328, 0.2444, 0.6709], ["C", "2i", 0.1491, 0.4023, 0.7387], ["C", "2i", 0.1779, 0.7362, 0.8784], ["C", "2i", 0.1734, 0.6864, 0.5866], ["C", "2i", 0.1997, 0.6258, 0.1659], ["C", "2i", 0.2171, 0.7827, 0.241], ["C", "2i", 0.2885, 0.9659, 0.8318], ["C", "2i", 0.3382, 0.4951, 0.7238], ["C", "2i", 0.3597, 0.6642, 0.7884], ["C", "2i", 0.3879, 0.7175, 0.6654], ["C", "2i", 0.4596, 0.8893, 0.7328], ["H", "2i", 0.0332, 0.1033, 0.1153], ["H", "2i", 0.0691, 0.9683, 0.378], ["H", "2i", 0.1427, 0.2552, 0.3731], ["H", "2i", 0.15, 0.6152, 0.4741], ["H", "2i", 0.2339, 0.0525, 0.8049], ["H", "2i", 0.2421, 0.8053, 0.9881], ["H", "2i", 0.3202, 0.4605, 0.0422], ["H", "2i", 0.3533, 0.0225, 0.9425], ["H", "2i", 0.3631, 0.851, 0.2339], ["H", "2i", 0.4049, 0.2624, 0.6034], ["H", "2i", 0.383, 0.0849, 0.2093], ["H", "2i", 0.479, 0.9279, 0.6476], ["H", "2i", 0.5124, 0.703, 0.8534], ["H", "2i", 0.5069, 0.6588, 0.5975], ["O", "2i", 0.1579, 0.3133, 0.0353], ["O", "2i", 0.2901, 0.177, 0.596], ["O", "2i", 0.357, 0.573, 0.0826], ["O", "2i", 0.4875, 0.4368, 0.6539]], "relaxed_in": "r²SCAN+rVV10", "starting_structure": "a measured one from the Crystallography Open Database"}, "ground_state": {"method": "r²SCAN+rVV10", "program": "dft", "energy_above_hull_meV_per_atom": 200, "band_gap_eV": 2.07, "magnetic_order": "none"}, "notes_on_the_results": {"notes": ["The valence bands are as high at the zone-boundary point k = (0, 0, 0.5), to within 0.01 eV.", "Spin–orbit coupling doesn't change the gap in r²SCAN on this structure, and so is taken not to change HSE06's.", "The remaining notes are on the crystal's structure and ground state.", "Its volume ends 6% smaller than in the measured structure from which it began. The calculation leaves out thermal and zero-point expansion."]}, "run_times": {"this_property": ["HSE06 single point with band energies (68 atoms, 24 k-points, bands at 4 k-points): 55 s on 32 vCPUs (Intel Xeon).", "r²SCAN single point, 2 runs (68 atoms): 10 s (24 k-points) and 15 s (72 k-points) on 16 vCPUs (AMD EPYC).", "r²SCAN single point with band energies, 2 runs (68 atoms, 24 k-points): 10 s (bands at 17 k-points) and 18 s (bands at 53 k-points) on 16 vCPUs (AMD EPYC).", "r²SCAN+SOC single point with band energies (68 atoms, 24 k-points, with a search for the band edges over many further k-points): 26 s on 16 vCPUs (AMD EPYC).", "Together these used 50 vCPU-minutes.", "Of these, the runs added for a study of the band edges with spin–orbit coupling (methods run: r²SCAN, r²SCAN+SOC) used 21 vCPU-minutes.", "A calculation may also rest on runs that weren't added for it."]}}